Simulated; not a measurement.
{"film": "amorphous CaMgSi₂O₆", "guest": "Ag", "charge": "0", "method": "Plane-wave PAW DFT in our DFT code, at Γ, in fixed periodic cells with one added atom of the guest. Many starts were proposed by a learned potential, and r²SCAN found every structure here, with a cutoff of 330 eV, coarse grids and a held total spin. Energies are single points at those structures, with a free spin and the program's search for lower electronic states, in r²SCAN, r²SCAN+rVV10 and PBEsol at 570 eV, and in HSE06 and DD-PBE0 at 510 eV. (The cutoffs are smooth, and the program's warnings quote their upper ends, 10% higher.) Another method may prefer another site, spin or path than r²SCAN's. DD-PBE0 is PBE0 with 1/ε∞ of exact exchange, here 0.38. A full shell with a wide gap was tested for a magnetic state only in r²SCAN. There is no spin–orbit coupling, and no thermal or zero-point term. A cell's highest filled and lowest empty Kohn–Sham levels are given where they lie at the guest, shifted for its images, which can put them outside the gap.", "cells": "The film is modelled by 6 periodic cells, with no surface, which were chosen from 8 for a low energy, a wide gap and few dangling bonds. First the learned potential PET-MAD-S 1.6 quenched them from the melt at a median rate of about 70 K/ps, with springs to keep hot anions from pairing. r²SCAN, in an earlier build of our DFT code, then aged each by keeping whichever of over 100 local disturbances lowered it, and r²SCAN+rVV10 relaxed it to zero stress. This record uses 2 of them.", "check_against_measurements": "This film and charge haven't been checked. In the method's main check, which it missed, singly charged ions' barriers in SiO₂ and As₂Se₃ were about a quarter too low. Six looser comparisons were from 56% too low to 31% too high, and four disputed or doubtful measurements were missed by factors of 2 to 9.", "known_errors": "Cells' barriers scatter by a median 21% of their mean. A missed chain leaves a barrier too high, and a missed site too low. Searched twice as hard from another seed, 11 barriers under 2.8 eV moved by a mean of 7% (37% at worst). Higher ones are usually too high: 11 moved by a mean of 12% (39% at worst), mostly downwards. The RPA, at r²SCAN's structures, differed from 113 full shells' barriers by a mean of 4%, and VASP's r²SCAN from 14 barriers by 1%. In cells four times as large, 9 barriers at charge +1 moved by a mean of 1.4%, and 3 other saddles weren't found again. Real films have rarer and deeper traps, and other defects, than a few small cells do.", "film_alone": {"atoms_in_a_cell": {"Ca": 11, "Mg": 11, "O": 66, "Si": 22}, "density_g_per_cm3": 2.88, "r²SCAN_permittivity_at_Γ_as_a_median_of_three_cells": {"static": 7.91, "optical": 2.63}, "gap_at_Γ_eV": {"r²SCAN": 4.8, "r²SCAN+rVV10": 4.7, "PBEsol": 4.13, "HSE06": 5.9, "DD-PBE0": 7.95}}, "definitions": "A cell's barrier is the highest top on the lowest chain of hops found that takes the guest from its lowest site to a site at least 10 Å away, and counts from the lowest site. The search, in r²SCAN, pulled the guest from the low sites in many directions, ran elastic bands between some of them, converged the saddles that mattered, and relaxed to both sides of each. The other methods were run only at the first site and r²SCAN's one or two highest tops, so they can miss their own highest. It's that atom's own barrier, with no field and no other defect. The charge is the whole cell's, and the barrier has no correction for its images. The film's strain energy is that of its atoms as they stand, with the guest taken away, over the untouched film. Its lasting change compares the last site with the first, each emptied and relaxed. Two of the film's atoms count as bonded up to 0.33 Å over their covalent radii's sum, unless both are Si, Ge, B or P and they share two or more N, O or C neighbours. A bond is listed as broken or made only if their distance also changes by over 0.5 Å, and a metal's contacts with metals, Si or Ge aren't listed.", "this_charge's_mean_energy_over_the_stablest_at_mid-gap_eV": {"r²SCAN": 1.52, "HSE06": 1.95}, "mean_barrier_eV": {"r²SCAN": 1.87, "r²SCAN+rVV10": 1.87, "PBEsol": 1.66, "HSE06": 1.81, "DD-PBE0": 1.8}, "methods_spread_percent_of_r²SCAN's": 11, "methods_agree_on_the_cells'_order": true, "rates": {"about": "log₁₀ of the rate a second of such a move, from each method's mean barrier, with an assumed prefactor of 10¹³ a second, no field, and the film and the charge unchanged. An error of 0.2 eV is 1.5 powers of ten at 400 °C.", "100 °C": {"r²SCAN": -12.3, "r²SCAN+rVV10": -12.3, "PBEsol": -9.4, "HSE06": -11.4, "DD-PBE0": -11.3, "r²SCAN's_slowest_and_fastest_cells": [-14.2, -10.2]}, "400 °C": {"r²SCAN": -1.0, "r²SCAN+rVV10": -1.0, "PBEsol": 0.6, "HSE06": -0.6, "DD-PBE0": -0.5, "r²SCAN's_slowest_and_fastest_cells": [-2.1, 0.1]}}, "by_cell": {"cell 1": {"search": "282 pulls and 8 bands met 65 sites and 18 converged saddles, in 8,893 force calls, of which the last 3,787 gained little or nothing.", "barrier_eV": {"r²SCAN": 1.72, "r²SCAN+rVV10": 1.7, "PBEsol": 1.54, "HSE06": 1.69, "DD-PBE0": 1.61}, "r²SCAN": {"lowest_site": {"film's_bonds_changed": {"broken": {"Mg–O": 1}, "made": {"Mg–O": 1}}, "neighbours_Å": "O 2.28, O 2.65, O 2.67, Ca 2.95, Ca 3.23", "guest's_Bader_charge_e": 0.16, "cell's_moment_μB": 1.0, "guest's_Hirshfeld_moment_μB": 0.36, "highest_filled_level": {"over_the_film's_valence_edge_eV": 3.87, "share_on_the_guest": 0.38}, "film's_strain_energy_eV": 0.25, "atoms_within_3.6_Å_of_the_guest_xyz": "O -1.77 1.42 -0.23; O -0.77 -2.54 -0.01; O 2.23 -1.41 -0.44; O 0.68 -0.42 -2.66; Ca -0.51 -1.68 2.37; Si 1.91 -1.38 -2.01; O 0.27 0.40 3.13; O 1.14 2.17 -2.08; Ca 2.09 2.46 -0.16; Si 1.28 1.50 2.57; O 0.47 2.70 1.75; O 2.63 1.07 1.77; Mg -1.48 2.75 1.20; Si 0.67 1.15 -3.14; Si -2.85 1.42 -1.38"}, "highest_top": {"distance_from_the_lowest_site_Å": 5.5, "film's_bonds_changed_since_then": {"broken": {"Ca–O": 1, "Mg–O": 1}, "made": {"Ca–O": 2}}, "neighbours_Å": "O 2.18, O 2.26, O 2.45", "guest's_Bader_charge_e": 0.24, "cell's_moment_μB": 1.0, "guest's_Hirshfeld_moment_μB": 0.2, "film's_strain_energy_eV": 1.41, "atoms_within_3.6_Å_of_the_guest_xyz": "O -1.21 1.59 -0.87; O -0.45 -2.20 0.22; O 2.28 -0.22 0.88; Mg -1.05 0.39 -2.48; O 0.24 -0.11 2.73; Si 1.59 0.58 2.18; Mg -0.50 -1.88 2.08; O 1.20 2.08 1.61; O 2.18 -0.93 -1.81; O -1.23 -1.62 -2.30; Si 2.87 -1.14 -0.38; Si -0.94 -2.78 -1.19; Ca -2.89 0.80 1.05; Si -0.75 3.09 -1.25"}, "hops": [{"top_eV": 1.72, "neighbours_at_the_top_Å": "O 2.18, O 2.26, O 2.45", "next_site_eV": 0.91, "neighbours_there_Å": "O 2.17, O 2.40, O 2.47, Ca 2.71, Mg 2.74", "guest_moves_Å": 6.5, "film's_largest_move_Å": 1.6, "lesser_sites_passed": 1}, {"top_eV": 1.27, "neighbours_at_the_top_Å": "O 2.32, O 2.46, Ca 2.71, Ca 3.02", "next_site_eV": 0.3, "neighbours_there_Å": "O 2.46, O 2.52, O 2.54, Ca 2.81, Ca 3.05", "guest_moves_Å": 3.2, "film's_largest_move_Å": 1.8}, {"top_eV": 0.7, "neighbours_at_the_top_Å": "O 2.30, O 2.34, O 2.45, Ca 2.65", "next_site_eV": 0.07, "neighbours_there_Å": "O 2.28, O 2.54, Ca 2.92, Ca 3.15", "guest_moves_Å": 4.9, "film's_largest_move_Å": 1.1, "lesser_sites_passed": 1}], "film's_bonds_changed_at_the_end": {"broken": {"Ca–O": 2}, "made": {"Ca–O": 2}}, "lasting_change_in_the_film_eV": 0.0}}, "cell 2": {"search": "247 pulls and 10 bands met 61 sites and 21 converged saddles, in 7,666 force calls, of which the last 3,888 gained little or nothing.", "barrier_eV": {"r²SCAN": 2.01, "r²SCAN+rVV10": 2.04, "PBEsol": 1.78, "HSE06": 1.94, "DD-PBE0": 1.99}, "r²SCAN": {"lowest_site": {"film's_bonds_changed": {"made": {"Ca–O": 2}}, "neighbours_Å": "O 2.38, O 2.61, O 2.66, Mg 2.73, Mg 2.94", "guest's_Bader_charge_e": 0.04, "cell's_moment_μB": 1.0, "guest's_Hirshfeld_moment_μB": 0.41, "highest_filled_level": {"over_the_film's_valence_edge_eV": 3.0, "share_on_the_guest": 0.42}, "lowest_empty_level": {"over_the_film's_valence_edge_eV": 3.92, "share_on_the_guest": 0.35}, "film's_strain_energy_eV": 0.46, "atoms_within_3.6_Å_of_the_guest_xyz": "O 1.46 1.85 -0.29; O -1.29 0.27 2.26; O -0.77 1.34 -2.16; Mg 1.30 1.14 -2.11; O -1.19 -2.15 1.24; Si -2.21 -0.94 1.65; Mg 2.47 -1.48 -0.60; O -0.50 2.76 1.34; Si 0.83 3.08 0.50; Si -0.26 -3.20 0.38; O 0.92 -0.97 2.95; O -3.17 -0.48 0.49; O 1.32 -2.97 0.25; O 3.00 -0.63 1.22; O 3.00 0.18 -1.71; O -0.92 -3.19 -1.13; Si -0.26 0.02 3.52"}, "highest_top": {"distance_from_the_lowest_site_Å": 7.1, "film's_bonds_changed_since_then": {"broken": {"Ca–O": 4, "Mg–O": 1}, "made": {"Mg–O": 4}}, "neighbours_Å": "O 2.21, O 2.64, Mg 2.66, Ca 2.69", "guest's_Bader_charge_e": -0.03, "cell's_moment_μB": 1.0, "guest's_Hirshfeld_moment_μB": 0.43, "highest_filled_level": {"over_the_film's_valence_edge_eV": 2.65, "share_on_the_guest": 0.45}, "lowest_empty_level": {"over_the_film's_valence_edge_eV": 3.69, "share_on_the_guest": 0.4}, "film's_strain_energy_eV": 2.04, "atoms_within_3.6_Å_of_the_guest_xyz": "O 0.92 1.76 -0.96; O 2.26 -0.75 -1.14; Mg -0.95 1.60 1.90; Ca -1.09 -2.32 0.81; Si 2.05 0.81 -1.55; Mg -1.11 2.12 -1.65; O -0.72 -0.18 2.82; O -1.60 2.53 0.23; O -1.49 0.38 -2.61; Mg 2.33 -2.10 0.25; O 0.77 -3.18 -0.38; O -2.44 -1.84 -1.33; O 2.38 -1.48 2.07; O 2.97 1.41 1.19; O 0.71 2.41 2.46; O -2.95 0.71 1.89"}, "hops": [{"top_eV": 1.83, "neighbours_at_the_top_Å": "O 2.33, O 2.37, O 2.49, O 2.69, Mg 2.71, Ca 2.72", "next_site_eV": 1.61, "neighbours_there_Å": "O 2.40, O 2.41, O 2.46, Mg 2.62, O 2.63, Ca 2.97, Ca 2.99", "guest_moves_Å": 5.6, "film's_largest_move_Å": 1.2, "lesser_sites_passed": 2}, {"top_eV": 2.01, "neighbours_at_the_top_Å": "O 2.21, O 2.64, Mg 2.66, Ca 2.69", "next_site_eV": 1.1, "neighbours_there_Å": "O 2.30, O 2.48, O 2.49, Ca 2.73, Ca 3.10", "guest_moves_Å": 2.9, "film's_largest_move_Å": 1.1, "lesser_sites_passed": 1}, {"top_eV": 1.4, "top_is": "the highest point of a pull or a band, as no saddle converged", "neighbours_at_the_top_Å": "O 2.22, O 2.55, Ca 2.66, Ca 3.00, Ca 3.06", "next_site_eV": 0.95, "neighbours_there_Å": "O 2.30, O 2.37, O 2.63, O 2.67, Ca 2.73, Ca 2.99", "guest_moves_Å": 3.6, "film's_largest_move_Å": 1.1, "lesser_sites_passed": 2}], "film's_bonds_changed_at_the_end": {"broken": {"Ca–O": 4, "Si–O": 1}}, "lasting_change_in_the_film_eV": 0.0}}}, "doubts": ["Some of these results are doubtful; see the notes after them."], "notes_on_the_results": {"doubts": ["At the highest top in cell 1, in PBEsol, much of the spin lies in the film, away from the guest."]}, "run_times": ["further relaxations at one charge, in r²SCAN at the searches' cutoff, in our DFT code, 2 runs (111 atoms): 75 to 79 s each on one H100.", "a stretch of the search for hops, in r²SCAN at the searches' cutoff, in our DFT code, 2 runs (111 atoms): 1,467 to 1,630 s each on one H100.", "single points in r²SCAN, with the search for lower states, in our DFT code, 4 runs (110 to 111 atoms): 111 to 595 s each on 8 vCPUs (AMD EPYC 9755).", "single points in r²SCAN, then r²SCAN+rVV10, then PBEsol, with the search for lower states, in our DFT code, 5 runs (111 atoms): 205 to 297 s each on 8 vCPUs (AMD EPYC 9755).", "single points in HSE06, then DD-PBE0, with the search for lower states, in our DFT code, 5 runs (111 atoms): 23 to 29 s each on one H100.", "relaxations of the film with the guest taken out, in r²SCAN at the searches' cutoff, in our DFT code, 2 runs (110 atoms): 311 to 335 s each on 4 vCPUs (AMD EPYC 9755).", "bands that could complete a lower chain, in r²SCAN at the searches' cutoff, in our DFT code (111 atoms): 46 s on one H100."]}